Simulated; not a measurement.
{"formula": "SrSc2S4", "space_group": "Pnma", "property": "large polarons", "method": {"name": "r²SCAN, by Fröhlich's model and Feynman's solution of it, from the band masses, the Born charges and the vibrations at Γ", "program": "dft", "known_error": "In our tests on six simple semiconductors and halides, the electrons' coupling lay within 20% of the value that follows from measurements in five (listed by Devreese, arXiv:cond-mat/0004497) and was half of it in CuCl (whose measured phonon we took from memory), and holes, edges of d or f bands and compounds of Pb, Bi or Po weren't tested."}, "notes": ["Masses are in electron masses, at the polar phonons' energy from each band edge, and α is the Fröhlich coupling. The model leaves out short-range forces, which can trap a carrier whatever its α.", "The remaining notes are on the crystal's structure and ground state.", "The gap in r²SCAN is typically 20 to 30% too narrow, by our tests."], "structure": {"cell": {"a": 11.692, "b": 3.793, "c": 13.707}, "sites": [["Sr", "4c", 0.2392, 0.25, 0.1661], ["Sc", "4c", 0.0598, 0.25, 0.3903], ["Sc", "4c", 0.0811, 0.25, 0.9014], ["S", "4c", 0.0863, 0.25, 0.5747], ["S", "4c", 0.2964, 0.25, 0.8398], ["S", "4c", 0.3777, 0.25, 0.5269], ["S", "4c", 0.4721, 0.25, 0.2844]], "relaxed_in": "r²SCAN", "starting_structure": "a measured one from the Crystallography Open Database"}, "values": {"electron_frohlich_coupling": 1.45, "electron_polaron_binding_meV": 64, "electron_polaron_mass_m_e": 0.88, "hole_frohlich_coupling": 1.68, "hole_polaron_binding_meV": 76, "hole_polaron_mass_m_e": 1.3, "mean_longitudinal_polar_phonon_meV": 44}, "ground_state": {"method": "r²SCAN", "program": "dft", "energy_above_hull_meV_per_atom": 0, "magnetic_order": "none"}, "notes_on_the_results": {"notes": ["ε∞ is 6.46 and ε₀ is 16.8, and 1/ε∞ − 1/ε₀, as a mean over directions, is 0.0952. The longitudinal polar modes that screen most lie between 33 and 49 meV.", "Electrons, at Γ: the conductivity mass is 0.65, and α uses ⟨√m⟩² = 0.72. Summed over the polar modes, α is 1.45, and with a mean phonon of 43 meV the length √(ħ/2mω) is 11.0 Å. The polaron is bound by 63.8 meV, and its mass is 0.88. With the band's anisotropy, the coupling is taken to add to the polaron's mass as α = 1.64 would in a round band. By direction and band, the masses run from about 0.35 to 1.4 or more, so one mass stands for them only roughly.", "Holes, at Γ: the conductivity mass is 0.79, and α uses ⟨√m⟩² = 1.0. Summed over the polar modes, α is 1.68, and with a mean phonon of 44 meV the length √(ħ/2mω) is 9.3 Å. The polaron is bound by 75.8 meV, and its mass is 1.3. With the band's anisotropy, the coupling is taken to add to the polaron's mass as α = 2.36 would in a round band. By direction and band, the masses run from about 0.32 to 2.9 or more, so one mass stands for them only roughly."]}, "run_times": {"this_property": ["r²SCAN DFPT Γ-point phonons, permittivity and Born charges with their ground state (28 atoms, 24 k-points, further k-points of its own for the field's response): 2.6 min on 16 vCPUs (AMD EPYC).", "r²SCAN single point with band energies (28 atoms, 20 k-points, bands at 56 k-points): 21 s on 16 vCPUs (AMD EPYC).", "Together these used 47 vCPU-minutes."]}}